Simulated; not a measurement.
{"material": "amorphous Al₅₁Hf₂₄Si₁₆Nb₉ oxide", "family": "amorphous high-κ oxides", "design": {"base": "Al", "second": "Si", "second_percent": 16, "third": "Hf", "third_percent": 24, "fourth": "Nb", "fourth_percent": 9, "nitrogen": 0}, "nominal_atomic_percent": {"Al": 18.28, "Hf": 8.6, "Nb": 3.23, "O": 64.16, "Si": 5.73}, "method": "One cell of this glass, which learned potentials quenched from the melt and DFT then relaxed. One cell's values scatter about the glass's. Springs kept the hot anions from pairing. So fast a quench leaves more disorder than a real glass has, and the composition may really crystallise or unmix. VASP then calculated the cells in r²SCAN+rVV10 at one k-point, without spin. A cell counts as relaxed if no force is over 0.15 eV/Å. A learned potential proposes how the ions follow a strain or a field, and directions in which it slides are pinned. That can leave one cell's modulus a fifth too high. The moduli are Voigt's averages, an upper bound. Neighbours are counted within 1.32 times the cation's usual distance to its three nearest anions, and their means are over the cations. The mean bond length averages each kind of bond's median. The formation energy is from the elements' crystals and molecules, whose runs had their own cutoff and k-meshes, with no correction. The electrons' responses are plain r²SCAN's. The spectrum is of independent electrons on a finer mesh, with the empty bands raised by HSE06's shift. Tauc's line is fitted where α is 30,000 to 200,000 per cm, and no gap is given where it ends well below the cells' lowest transitions. The index is at 633 nm, from ε∞ in a finite field, with that spectrum's dispersion.", "check_against_measurements": {"summary": "Against measurements on dense films and bulk glasses of oxides and oxynitrides, this method's mean error, and its root-mean-square error in a change, were: density 1% low and 5% (45 cases); Young's modulus 18% low and 21% (29 cases); index 1% high and 3% (34 cases); dielectric constant κ 3% low and 37% (76 cases); Tauc gap 13% low and 23% (31 cases, and 1 with no value). Over amorphous materials of all sorts, they were 1% high and 2% for 50 bond lengths, and 1% high and 13% for 53 coordination numbers. No formation energy or thermal conductivity was compared.", "properties": {"density": {"bar": "met", "least_change_taken_as_resolved": "12%"}, "Young's modulus": {"bar": "missed, with an error in a change of 21% (23% among films), against a bar of 11% and 64% for predicting no change", "least_change_taken_as_resolved": "26%"}, "refractive index": {"bar": "missed, with an error in a change of 4.1% among films, against a bar of 3.5% and 19% for predicting no change", "least_change_taken_as_resolved": "7%"}, "dielectric constant κ": {"bar": "missed, with an error in a change of 37% (45% among films), against a bar of 15% and 90% for predicting no change", "least_change_taken_as_resolved": "57%"}, "Tauc gap": {"bar": "missed, with an error in a change of 23%, against a bar of 9% and 39% for predicting no change", "least_change_taken_as_resolved": "26%"}, "mean bond length": {"bar": "missed, with an error in a change of 2.7% among films, against a bar of 2% and 22% for predicting no change", "least_change_taken_as_resolved": "4%"}, "mean coordination number": {"bar": "missed, with an error in a change of 13% (15% among films), against a bar of 10% and 69% for predicting no change", "least_change_taken_as_resolved": "17%"}}}, "atoms_in_the_cell": {"Al": 19, "Hf": 9, "Nb": 3, "O": 66, "Si": 6}, "density_g_per_cm3": 4.937, "youngs_modulus_gpa": 131.927, "mean_coordination": 5.135, "mean_bond_length_angstrom": 1.908, "formation_energy_ev_per_atom": -3.241, "static_dielectric_constant": 11.138, "refractive_index": 1.816, "tauc_gap_ev": 4.66, "bulk_modulus_gpa": 107.572, "shear_modulus_gpa": 50.914, "electronic_dielectric_constant": 3.22, "hse06_gap_between_levels_at_gamma_ev": 4.275, "failures": [], "structure_from_the_learned_potential": {"cubic_cell_side_angstrom": 10.693, "positions_angstrom": {"Al": [[9.94, 2.33, 0.359], [2.481, 3.263, 2.369], [4.905, 5.367, 7.889], [0.403, 0.244, 6.879], [5.39, 6.924, 10.417], [2.109, 1.07, 9.992], [1.188, 4.348, 10.491], [10.614, 7.351, 0.061], [2.282, 8.685, 8.417], [7.793, 5.097, 3.728], [3.84, 4.789, 5.059], [5.381, 8.23, 7.609], [1.843, 5.538, 7.335], [0.504, 8.226, 6.425], [8.738, 9.97, 4.395], [7.013, 0.046, 1.574], [9.937, 4.707, 1.488], [7.924, 0.677, 9.133], [0.445, 8.595, 3.422]], "Hf": [[7.996, 7.787, 2.469], [6.028, 2.841, 7.182], [7.839, 8.501, 9.885], [10.327, 3.154, 8.439], [8.275, 6.182, 8.005], [4.562, 3.528, 0.05], [5.391, 2.186, 3.817], [4.643, 0.096, 8.84], [2.646, 10.485, 4.037]], "Nb": [[0.056, 1.505, 3.034], [2.266, 9.11, 0.76], [8.751, 2.502, 5.606]], "O": [[6.929, 1.961, 5.319], [10.274, 1.821, 6.842], [1.724, 1.295, 8.155], [7.289, 7.988, 7.593], [2.422, 4.204, 3.995], [5.484, 8.305, 3.286], [5.887, 9.238, 9.175], [6.438, 8.007, 1.01], [3.287, 9.265, 2.515], [4.808, 3.766, 8.661], [0.885, 5.127, 5.912], [5.333, 10.33, 1.452], [7.719, 10.51, 10.683], [8.522, 4.231, 5.024], [9.478, 7.623, 6.692], [1.947, 0.487, 5.858], [9.474, 8.356, 3.787], [1.451, 8.015, 10.02], [0.896, 2.368, 10.23], [9.913, 0.996, 1.507], [6.548, 4.994, 7.286], [6.682, 3.989, 2.943], [9.116, 8.09, 0.847], [8.585, 9.927, 8.272], [9.565, 4.756, 7.727], [2.631, 3.968, 0.722], [0.474, 5.804, 0.747], [9.924, 9.906, 5.955], [7.083, 6.644, 4.121], [6.492, 3.003, 0.317], [2.223, 2.996, 6.197], [3.533, 5.31, 6.737], [4.525, 5.991, 4.074], [0.604, 10.387, 3.416], [9.185, 1.792, 9.538], [9.986, 4.054, 10.397], [5.284, 7.654, 5.946], [0.882, 8.213, 1.76], [1.673, 0.155, 0.83], [1.693, 7.253, 7.431], [1.437, 8.48, 4.857], [0.036, 2.937, 4.572], [4.072, 8.061, 0.6], [8.794, 3.249, 1.62], [3.809, 1.594, 10.053], [8.07, 2.725, 7.359], [7.795, 9.794, 2.817], [6.365, 1.225, 8.503], [9.182, 1.059, 4.217], [4.226, 1.426, 7.175], [3.88, 9.281, 7.591], [6.913, 1.589, 2.43], [2.054, 1.629, 3.164], [7.558, 9.556, 5.621], [4.708, 6.908, 8.685], [0.89, 9.494, 7.693], [4.267, 2.9, 2.298], [2.834, 9.993, 9.639], [7.087, 6.59, 9.705], [4.381, 0.608, 4.313], [0.521, 3.362, 2.063], [9.493, 7.276, 9.297], [1.401, 4.511, 8.721], [8.88, 5.762, 2.482], [4.924, 3.436, 5.358], [4.933, 5.387, 0.316]], "Si": [[4.935, 8.82, 1.828], [5.521, 7.172, 4.466], [8.492, 9.011, 6.83], [1.271, 3.809, 5.126], [2.663, 1.6, 6.855], [7.207, 3.043, 1.723]]}}, "structure_relaxed_by_dft": {"cubic_cell_side_angstrom": 10.68, "positions_angstrom": {"Al": [[9.927, 2.327, 0.357], [2.482, 3.259, 2.381], [4.901, 5.351, 7.883], [0.382, 0.237, 6.86], [5.394, 6.922, 10.399], [2.112, 1.075, 10.001], [1.201, 4.359, 10.498], [10.605, 7.344, 0.067], [2.278, 8.676, 8.405], [7.782, 5.098, 3.727], [3.843, 4.784, 5.042], [5.376, 8.215, 7.602], [1.855, 5.54, 7.324], [0.504, 8.217, 6.411], [8.719, 9.961, 4.375], [7.014, 0.051, 1.557], [9.932, 4.703, 1.492], [7.927, 0.689, 9.106], [0.439, 8.586, 3.408]], "Hf": [[7.98, 7.774, 2.456], [6.009, 2.823, 7.167], [7.839, 8.495, 9.852], [10.4, 3.129, 8.441], [8.286, 6.156, 7.99], [4.559, 3.523, 0.057], [5.39, 2.157, 3.818], [4.641, 0.091, 8.841], [2.629, 10.47, 4.046]], "Nb": [[0.049, 1.515, 3.032], [2.262, 9.106, 0.754], [8.732, 2.507, 5.609]], "O": [[6.913, 1.941, 5.305], [10.244, 1.807, 6.832], [1.691, 1.324, 8.165], [7.288, 7.969, 7.581], [2.416, 4.204, 3.997], [5.466, 8.31, 3.283], [5.887, 9.205, 9.166], [6.422, 7.997, 1.008], [3.281, 9.273, 2.503], [4.786, 3.754, 8.651], [0.875, 5.145, 5.911], [5.331, 10.326, 1.418], [7.721, 10.504, 10.655], [8.5, 4.24, 5.029], [9.472, 7.596, 6.68], [1.924, 0.501, 5.859], [9.457, 8.342, 3.775], [1.447, 8.012, 9.998], [0.912, 2.379, 10.241], [9.902, 0.991, 1.498], [6.54, 4.972, 7.279], [6.673, 3.991, 2.944], [9.104, 8.077, 0.841], [8.577, 9.92, 8.247], [9.556, 4.699, 7.726], [2.641, 3.967, 0.737], [0.488, 5.8, 0.759], [9.91, 9.872, 5.935], [7.074, 6.646, 4.111], [6.498, 3.005, 0.314], [2.196, 3.01, 6.21], [3.536, 5.305, 6.72], [4.527, 5.981, 4.052], [0.59, 10.377, 3.412], [9.204, 1.786, 9.511], [9.985, 4.055, 10.391], [5.285, 7.637, 5.943], [0.87, 8.211, 1.741], [1.684, 0.169, 0.849], [1.698, 7.254, 7.417], [1.442, 8.479, 4.844], [0.023, 2.948, 4.572], [4.063, 8.058, 0.586], [8.795, 3.242, 1.632], [3.815, 1.588, 10.049], [8.029, 2.684, 7.348], [7.782, 9.784, 2.804], [6.351, 1.212, 8.505], [9.165, 1.06, 4.214], [4.202, 1.421, 7.185], [3.879, 9.273, 7.588], [6.904, 1.586, 2.422], [2.047, 1.631, 3.182], [7.539, 9.553, 5.607], [4.701, 6.892, 8.674], [0.886, 9.488, 7.682], [4.265, 2.878, 2.301], [2.816, 9.989, 9.625], [7.083, 6.586, 9.687], [4.366, 0.591, 4.332], [0.529, 3.358, 2.072], [9.497, 7.256, 9.283], [1.432, 4.522, 8.723], [8.868, 5.758, 2.476], [4.903, 3.417, 5.348], [4.934, 5.386, 0.313]], "Si": [[4.924, 8.818, 1.819], [5.514, 7.169, 4.455], [8.48, 8.991, 6.809], [1.257, 3.823, 5.124], [2.64, 1.608, 6.858], [7.202, 3.045, 1.729]]}}, "run_times": ["melt and quench on the learned potential PET-MAD-S 1.6 (with VASP's single points, to correct its pressure), 6 runs (101 to 103 atoms): 5,442 to 5,612 s each on 4 vCPUs (AMD EPYC).", "r²SCAN+rVV10 relaxation in VASP, 6 runs (101 to 103 atoms): 413 to 745 s each on 16 vCPUs (AMD EPYC).", "r²SCAN response to a field in VASP, 4 runs (101 to 103 atoms): 1,507 to 1,905 s each on 16 vCPUs (AMD EPYC).", "r²SCAN+rVV10 force constants in VASP, 4 runs (101 to 103 atoms): 520 to 906 s each on 16 vCPUs (AMD EPYC).", "r²SCAN+rVV10 elastic constants in VASP, 6 runs (101 to 103 atoms): 662 to 1,101 s each on 16 vCPUs (AMD EPYC, Intel Xeon).", "HSE06 levels in VASP, 4 runs (101 to 103 atoms): 131 to 252 s each on 16 vCPUs (AMD EPYC, Intel Xeon).", "r²SCAN optical spectrum in VASP, 4 runs (101 to 103 atoms): 491 to 1,506 s each on 16 vCPUs (AMD EPYC, Intel Xeon)."]}